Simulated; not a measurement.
{"formula": "Sr2RhAu", "space_group": "Amm2", "property": "relaxed structure and formation energy", "method": {"name": "r²SCAN", "program": "dft", "known_error": "On alloys and other crystals with few anions or none in our tests, it missed measured formation enthalpies by 0.05 eV per atom and volumes by 1.5% on average. Its competing phases and elements may have used any of our builds. Put on one zero, their energies agreed within 0.13 meV per atom in nine of ten, but about one magnetic run in fifty ended in another state."}, "notes": ["A learned potential took the relaxation's first steps, and DFT finished it. No distortion of lower symmetry was looked for, except any that an order of spins or orbitals brings, so the crystal may be unstable against one.", "The values with spin–orbit coupling rest on a further run, with no atom moved. All the others leave it out.", "The hull is built from a list of measured and predicted phases of these elements, in the same method. Most of those were relaxed by a learned potential and then loosely by DFT, which in a few left the potential's cell as it was.", "In our tests the cohesive energies of 22 transition metals missed by 0.4 eV per atom on average, and a compound carries its elements' errors in proportion.", "The states at the Fermi level are averaged over about 0.1 eV.", "A label such as Sr1 counts that element's sites, in the structure's order.", "The formation energy is relative to fcc Sr (ferromagnetic in r²SCAN, unlike the real metal; the moments lower that metal by about 8 meV per Sr atom), fcc Rh and fcc Au."], "structure": {"cell": {"a": 4.499, "b": 4.349, "c": 11.25}, "sites": [["Sr", "2a", 0, 0, 0], ["Sr", "2b", 0.5, 0, 0.2822], ["Rh", "2a", 0, 0, 0.708], ["Au", "2b", 0.5, 0, 0.5741]], "relaxed_in": "r²SCAN", "before_relaxation": {"source": "a calculated one from the Alexandria database", "space_group": "Amm2", "cell": {"a": 4.533, "b": 4.36, "c": 11.351}, "sites": [["Sr", "2a", 0, 0, 0], ["Sr", "2b", 0.5, 0, 0.282], ["Rh", "2a", 0, 0, 0.7107], ["Au", "2b", 0.5, 0, 0.5722]]}}, "values": {"formation_energy_eV_per_atom": -0.492, "energy_above_hull_meV_per_atom": 45, "cohesive_energy_eV_per_atom": 3.61, "band_gap_eV": 0.0, "states_at_fermi_level_per_eV_per_atom": 0.26, "unenhanced_sommerfeld_coefficient_mJ_per_K2_per_mol_of_atoms": 0.61, "density_g_per_cm3": 7.17, "volume_Å3_per_atom": 27.52, "magnetic_order": "none", "formation_energy_with_spin_orbit_eV_per_atom": -0.496, "band_gap_with_spin_orbit_eV": 0.0, "states_at_fermi_level_with_spin_orbit_per_eV_per_atom": 0.25, "dimensions_of_bonding": 3, "is_polar": true, "nearest_neighbours_Å": {"Rh–Au": 2.71, "Sr–Rh": 3.19, "Sr–Au": 3.2}, "neighbours": {"Sr1": "3 Rh (2 at 3.19 and 1 at 3.28 Å), 4 Au at 3.24 Å and 6 Sr (2 at 3.89 and 4 at 3.97 Å)", "Sr2": "3 Au (2 at 3.20 and 1 at 3.28 Å), 4 Rh at 3.24 Å and 6 Sr (2 at 3.89 and 4 at 3.97 Å)", "Rh": "2 Au at 2.71 Å (112° apart) and 7 Sr (2 at 3.19, 4 at 3.24 and 1 at 3.28 Å)", "Au": "2 Rh at 2.71 Å (112° apart) and 7 Sr (2 at 3.20, 4 at 3.24 and 1 at 3.28 Å)"}, "lowest_mixture_of_other_formulas": [{"formula": "Sr3Au2", "space_group": "R-3", "share_of_atoms": 0.625, "formation_energy_eV_per_atom": -0.693, "structure_is_from": "the Materials Project"}, {"formula": "SrRh2", "space_group": "Fd-3m", "share_of_atoms": 0.375, "formation_energy_eV_per_atom": -0.278, "structure_is_from": "the Materials Project"}], "energy_above_that_mixture_meV_per_atom": 45}, "notes_on_the_results": {"notes": ["Another structure of this formula, one built by analogy with a form of Mg₂RhAu, in space group Fm-3m, lies 83 meV per atom above the crystal.", "No lower state came from starting with parallel or opposed spins.", "It has no gap, as the valence and conduction bands overlap, by at least 0.23 eV.", "With spin–orbit coupling it has no gap, as the valence and conduction bands overlap by at least 0.26 eV. Without it there is none, as they overlap by at least 0.23 eV. The two overlaps come from different k-points, so a change in them needn't all be the coupling's."]}, "run_times": {"relaxation_and_ground_state": ["The learned potential PET-MAD, first guess at the structure, which DFT may not use (4 atoms): 9 s on 4 vCPUs (Intel Xeon).", "r²SCAN single point, 9 runs: from 11 s (4 atoms, 96 k-points, spin-polarised) to 24 s (8 atoms, 144 k-points, spin-polarised, light settings) on 4 vCPUs, summing to 2.4 min.", "r²SCAN relaxation (4 atoms, 320 k-points, 5 steps): 14 s on 4 vCPUs (AMD EPYC).", "r²SCAN relaxation (4 atoms, 1,944 k-points, 6 steps): 35 s on 16 vCPUs (Intel Xeon).", "r²SCAN single point with band energies, 3 runs (4 atoms, 420 k-points): from 11 s (bands at 30 k-points) to 17 s (bands at 351 k-points) on 4 vCPUs (AMD EPYC), summing to 40 s.", "r²SCAN single point with band energies (4 atoms, 420 k-points, bands at 1,089 k-points): 25 s on 16 vCPUs (Intel Xeon).", "r²SCAN single point with density of states (4 atoms, 1,500 k-points): 29 s on 4 vCPUs (AMD EPYC).", "r²SCAN+SOC single point with density of states (4 atoms, 1,500 k-points): 45 s on 16 vCPUs (Intel Xeon).", "r²SCAN+SOC single point with band energies (4 atoms, 1,500 k-points, bands at 14 k-points): 38 s on 16 vCPUs (Intel Xeon).", "Together these used 54 vCPU-minutes."]}}